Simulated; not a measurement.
{"step": "CH2C(CH)O* + O* → CH2C(C)O* + OH*", "face": "Ru(0001)", "about": "Part of a network of reactions for the thermal atomic layer deposition of Ru on itself. The slab was cut from the crystal at rev-vdW-DF2's lattice (a = 2.711, c = 4.276 Å), and is 6.4 Å thick, with its lowest 50% of atoms held. In rev-vdW-DF2's tests of this slab with Cl, CO and an adatom, a finer k-mesh than the energies' moved an energy of adsorption by up to 0.01 eV (0.5%), a wider cell (where the site was the same) by 0.01 eV (0.6%), and more held layers by 0.07 eV (3.3%), where the percentages are of those energies' mean size.", "method": "Plane-wave PAW DFT in our DFT code. rev-vdW-DF2 made the structures and vibrations, from starts that learned potentials proposed, and r²SCAN+rVV10, optB88-vdW and RPBE are single points on those structures. optB88-vdW is close kin to rev-vdW-DF2, so their agreement shows little, and RPBE has no dispersion, so it binds large fragments too weakly. A star marks what is adsorbed. Each fragment is alone in its cell on a clean face, where a film that grows is crowded and rough. Energies are electronic, with no zero-point energy unless they say so. The slab is Ru64, with its lowest 32 atoms held, in a cell of 1.02 nm² by 22.5 Å, with a dipole correction. Its k-mesh is 2×2 shifted for structures and 3×3 shifted for energies, which are extrapolated from a Gaussian smearing of 0.2 eV. Each energy had a search for lower electronic states. rev-vdW-DF2's also tested for a magnet, and the other methods have spin only where it found one. Wavenumbers are with the slab held still, so by the reduced mass the stretch of a bond to one of its atoms is too low, by up to about half where that atom is much the lighter. Reactants and products are each at their lowest found, and apart, from runs that aren't among those timed here. Atoms count as bonded within 1.22 times the sum of their covalent radii plus 0.1 Å, and hollows of different stacking aren't told apart.", "search": "The learned potential PET-MAD began 18 scans and 40 guesses with the bonds half made, and refined the lowest, which it also tried at 24 other places. Another learned potential climbed from 32 copies of the lowest tops. DFT tried 2 of the lowest paths, and a lower one may exist. Moves between sites and conformers are taken to be faster than the step. One calculator jumped between all these structures, which is the likely cause of any warning on its trajectory's energy.", "known_errors": ["Against 15 barriers of small molecules on Ru, Rh, Ir and NiAl, derived from measurements (three are those of functionals that match molecular beams, one of them RPBE), the mean absolute error was 0.41 eV (46% of the mean size) in rev-vdW-DF2, 0.50 (55%) in r²SCAN+rVV10, 0.35 (39%) in optB88-vdW and 0.16 (18%) in RPBE. On average rev-vdW-DF2 put the 7 from the gas 0.56 eV (77%) too low, the 5 splittings on the surface 0.29 eV (31%) too low and the 3 recombinations 0.28 eV (22%) too high. In rev-vdW-DF2, 29 differences between them of over 0.2 eV (0.87 on average) were 58% off, and 86% had the right sign. So rev-vdW-DF2 missed our pass mark (0.2 eV and 25%, with differences under 50% off and 85% right in sign). RPBE met it. Trends between faces are barely tested. No measured case had a halogen, a precursor or a large ligand, or was on Mo or a silicide.", "A random 162 steps were searched again on PET-MAD alone, about three times as hard and from another seed. In rev-vdW-DF2 its top was over 0.1 eV lower (about 14% of a typical barrier) in 24, and that much higher in 11. Only 10 of the lower ones were converged saddles that lead to the products, and those were at most 0.5 eV lower.", "As a test of the program alone, VASP made r²SCAN+rVV10 single points on the same structures for 1099 steps of smaller fragments without spin. Its barriers differed from our DFT code's by a mean 0.004 eV (0.6% of their mean size), and by at most 0.03."], "outcome": "The top is a saddle that was converged on DFT's forces, with a negative curvature along its mode. DFT relaxations from its two sides gave the structures before and after it. Those could stop at 0.05 eV/Å, so either may be a shelf and no true minimum.", "top_above_the_reactants_eV": {"rev-vdW-DF2": 1.52, "r²SCAN+rVV10": 1.64, "optB88-vdW": 1.57, "RPBE": 1.52, "range": "0.12 eV, 8% of their mean size (0.12 eV without RPBE)"}, "reaction_energy_eV": {"rev-vdW-DF2": 0.46, "r²SCAN+rVV10": 0.48, "optB88-vdW": 0.47, "RPBE": 0.45, "range": "0.03 eV, 6% of their mean size (0.02 eV without RPBE)", "signs": "agree"}, "rates": {"about": "By transition-state theory, at kT/h over the highest in free energy of the top and the two sides, with no tunnelling, diffusion or count of equivalent paths. Where two fragments meet, a constant is per site, and is to be multiplied by both coverages. The adsorbate's atoms vibrate harmonically on a rigid slab, with imaginary modes and those under 50 cm⁻¹ raised to that, which understates the entropy of what is loosely bound.", "°C": [200, 300, 400], "forward": {"rev-vdW-DF2_zero_point_change_to_the_top_eV": -0.14, "rev-vdW-DF2_prefactor_over_the_top_at_300_°C_per_s": "1.1e+13", "log10_rate_constant_per_s": {"rev-vdW-DF2": [-1.8, 0.8, 2.7], "r²SCAN+rVV10": [-3.1, -0.2, 1.8], "optB88-vdW": [-2.3, 0.4, 2.4], "RPBE": [-1.8, 0.9, 2.7], "range": [1.3, 1.1, 0.9], "range_without_RPBE": [1.3, 1.0, 0.9]}}, "backward": {"rev-vdW-DF2_zero_point_change_to_the_top_eV": -0.14, "rev-vdW-DF2_prefactor_over_the_top_at_300_°C_per_s": "3.9e+12", "log10_rate_constant_per_s": {"rev-vdW-DF2": [2.7, 4.5, 5.7], "r²SCAN+rVV10": [1.7, 3.6, 5.0], "optB88-vdW": [2.3, 4.2, 5.4], "RPBE": [2.7, 4.4, 5.6], "range": [1.0, 0.9, 0.7], "range_without_RPBE": [1.0, 0.9, 0.7]}}}, "in_rev-vdW-DF2": {"apart": {"CH2C(CH)O*": "C to 3 Ru; C to 1 Ru (×2); O to 1 Ru", "O*": "O to 3 Ru", "CH2C(C)O*": "C to 3 Ru; C to 1 Ru (×2); O to 1 Ru", "OH*": "O to 3 Ru"}, "along_the_path": {"before": {"eV_against_the_top_on_the_structures_mesh": -1.41, "parting_C1–H2_Å": 1.1, "forming_H2–O8_Å": 2.54, "bonded": "C to 2 Ru; C to 1 Ru (×2); O to 1 Ru; O to 3 Ru"}, "top": {"eV_against_the_top_on_the_structures_mesh": 0.0, "parting_C1–H2_Å": 1.48, "forming_H2–O8_Å": 1.27, "bonded": "C to 3 Ru; H to 1 Ru; C to 1 Ru (×2); O to 1 Ru; O to 3 Ru"}, "after": {"eV_against_the_top_on_the_structures_mesh": -0.85, "parting_C1–H2_Å": 3.2, "forming_H2–O8_Å": 0.97, "bonded": "C to 3 Ru; C to 1 Ru (×2); O to 1 Ru; O to 3 Ru"}}, "at_the_top": {"bonds_to_the_slab_Å": {"C1–Ru(s)": [1.99, 2.16, 2.18], "H2–Ru(s)": [2.0], "C3–Ru(s)": [2.18], "C4–Ru(s)": [2.29], "O7–Ru(s)": [2.1], "O8–Ru(s)": [2.05, 2.13, 2.21]}, "own_bonds_Å": {"C1–C3": 1.48, "C3–C4": 1.43, "C4–H5": 1.09, "C4–H6": 1.09, "C3–O7": 1.33}, "bader_charge_e": -1.56, "bader_charges_e": {"C1": -0.6, "H2": 0.42, "C3": 0.6, "C4": -0.14, "H5": 0.06, "H6": 0.06, "O7": -1.02, "O8": -0.93}, "work_function_eV": {"clean": 5.3, "with_it": 5.19}, "d_band_centre_of_the_bonded_atoms_when_clean_eV": -1.46, "largest_move_of_a_slab_atom_Å": 0.15, "wavenumbers_cm-1": "1649i 116 173 234 270 313 317 349 392 444 519 614 639 723 824 880 921 941 1157 1268 1339 1413 3024 3113", "structure_Å": "C1 0.00 0.00 1.36; H2 -1.41 -0.10 1.81; C3 1.30 -0.14 2.04; C4 1.75 -1.47 2.31; H5 1.03 -2.22 2.65; H6 2.78 -1.59 2.67; O7 2.13 0.89 2.08; O8 -2.64 -0.09 1.47; Ru(s) -1.36 -1.08 0.07; Ru(s) 1.38 -1.10 0.08; Ru(s) -0.04 1.47 0.01; Ru(s) 2.67 1.31 0.09; Ru(s) -4.07 -1.03 0.07; Ru(s) -2.77 1.38 0.05"}}, "run_times": ["a search for a fragment's poses with the learned potential PET-MAD (71 atoms): 146 s on 16 vCPUs (AMD EPYC).", "a search for a step's saddles with the learned potential PET-MAD (72 atoms): 1,228 s on 16 vCPUs (AMD EPYC).", "rev-vdW-DF2 search for a saddle and its ends in our DFT code, with the learned potential PET-MAD choosing the steps (72 atoms): 414 s on 16 vCPUs (AMD EPYC).", "rev-vdW-DF2 relaxation of a slab in our DFT code (64 atoms): 29 s on 16 vCPUs (AMD EPYC).", "rev-vdW-DF2 single point on a slab in our DFT code, with a search for lower electronic states, 3 runs (64 to 72 atoms): 16 to 310 s each on 16 vCPUs (AMD EPYC).", "r²SCAN+rVV10 single point on a slab in our DFT code, with a search for lower electronic states, 2 runs (64 to 72 atoms): 120 to 130 s each on 16 vCPUs (AMD EPYC).", "optB88-vdW single point on a slab in our DFT code, with a search for lower electronic states, 2 runs (64 to 72 atoms): 32 to 81 s each on 16 vCPUs (AMD EPYC).", "RPBE single point on a slab in our DFT code, with a search for lower electronic states, 2 runs (64 to 72 atoms): 24 to 41 s each on 16 vCPUs (AMD EPYC).", "searches for saddles and their ends with a learned potential, and not DFT (72 atoms): 14 s on one shared H100.", "rev-vdW-DF2 force constants of an adsorbate by finite differences in our DFT code, 2 runs (72 atoms): 287 to 340 s each on 16 vCPUs (AMD EPYC)."]}